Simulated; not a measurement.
{"formula": "KEu(SeO4)2", "space_group": "P-1", "property": "Mössbauer parameters", "of": {"nucleus": "151Eu"}, "method": {"name": "r²SCAN", "program": "dft", "known_error": "In our tests its isomer shifts missed 26 measured ones by 1.3 mm/s on average, of a range of 14."}, "notes": ["The parameters are for atoms at rest. Velocities are for the γ ray of 21.54 keV. The coupling is eQVzz, for the ground level's tabulated quadrupole moment Q of +903 mb (Stone, IAEA, INDC(NDS)-0833, 2021).", "The isomer shift is against EuF₃, from the density at the nucleus by a straight line that is fitted to the measured shifts of 26 sites. It spreads the shifts of Eu(II) about half as widely again as they are measured. For Eu(III) it has held only in oxides and a fluoride. Beside Cl and Br, r²SCAN left that ion partly divalent, and its shift 4 mm/s too low. We haven't compared this nucleus's calculated couplings with measured ones.", "Spin–orbit coupling is left out, which can move the gradients at and beside Eu. In our tests it moved some heavy elements' by next to nothing, and Bi's in Bi₂Se₃ by over half.", "The gradients are those of the magnetic state, whose order, uneven filling of the orbitals or slight distortion can give a site a gradient or an asymmetry that the structure's symmetry forbids.", "The remaining notes are on the crystal's structure and ground state.", "r²SCAN puts Eu's filled 4f levels too high, which narrows the gap of a compound of divalent Eu or closes it, and its volume can be 5% too small. It also binds trivalent Eu too weakly, by about 0.6 eV for each Eu atom beyond its usual error, in our test against measurement.", "Beside the open 4f shell of trivalent Ce, Eu or Yb, the gap in r²SCAN usually opens at the 4f levels, and was 4 to 8 times too narrow in our tests on five oxides.", "r²SCAN can choose the wrong magnetic order, or give one to a crystal that really has none."], "caution": "The crystal's structure or ground state is in some doubt; see the notes after the results.", "structure": {"cell": {"a": 5.758, "b": 7.042, "c": 8.798, "alpha": 95.02, "beta": 91.84, "gamma": 88.89}, "sites": [["K", "2i", 0.2471, 0.3531, 0.3054], ["Eu", "2i", 0.2077, 0.2046, 0.7776], ["Se", "2i", 0.2587, 0.8342, 0.4332], ["Se", "2i", 0.2742, 0.7175, 0.9498], ["O", "2i", 0.0298, 0.6939, 0.4342], ["O", "2i", 0.1148, 0.657, 0.0892], ["O", "2i", 0.1776, 0.9832, 0.3081], ["O", "2i", 0.195, 0.9317, 0.9094], ["O", "2i", 0.239, 0.5662, 0.7981], ["O", "2i", 0.3209, 0.934, 0.6041], ["O", "2i", 0.4484, 0.2827, 0.9965], ["O", "2i", 0.4829, 0.6982, 0.3773]], "relaxed_in": "r²SCAN", "starting_structure": "a guess, made by putting other elements into another crystal's structure, and relaxing or resizing it with learned potentials"}, "values": {"sites": {"Eu": {"isomer_shift_mm_per_s": 0.8, "quadrupole_coupling_mm_per_s": null}}}, "ground_state": {"method": "r²SCAN", "program": "dft", "energy_above_hull_meV_per_atom": 0, "magnetic_order": "ferromagnetic", "kind_of_order_is_decided_in_this_method": false}, "notes_on_the_results": {"notes": ["At Eu the calculation gives a quadrupole coupling eQVzz of +4.21 mm/s, from Vzz = +3.35 at 66° to its shortest bond (to O) and η = 0.78, with Vzz in 10²¹ V/m².", "No quadrupole coupling is given as a value, since the f shell isn't half full, and this calculation can't be relied on for which of its orbitals are filled.", "No hyperfine field is given, since in our tests at Eu and Gd its contact part was 3 to 8 times the whole measured field.", "The remaining notes are on the crystal's structure and ground state.", "Its Eu has a moment of about 6 μB, which marks it as trivalent, or nearly so. The real trivalent ion has no moment in its ground state, since its orbital moment, which is left out here, cancels its spin. r²SCAN also puts its one empty majority-spin 4f level at or just above the Fermi level, which closes any real gap or makes it far too narrow.", "The magnetic order is undecided, since the lowest states are too close to rank with confidence."]}, "run_times": {"this_property": ["r²SCAN single point with electric field gradients (24 atoms, 120 k-points, spin-polarised): 3.2 min on 16 vCPUs (Intel Xeon)."]}}